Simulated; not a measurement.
{"formula": "Y3RhGe2", "space_group": "Pnma", "property": "band gap", "method": {"name": "HSE06, without phonons or spin–orbit coupling", "program": "dft", "known_error": "In our tests HSE06 closed several narrow gaps, of up to 0.3 eV, and an optical one of 0.75 eV. A zero can also be false where the real crystal has a lower symmetry."}, "caution": "The crystal's structure or ground state is in some doubt; see the notes after the results.", "structure": {"cell": {"a": 11.679, "b": 4.194, "c": 11.298}, "sites": [["Y", "4c", 0.0546, 0.25, 0.1296], ["Y", "4c", 0.2243, 0.25, 0.8002], ["Y", "4c", 0.3799, 0.25, 0.054], ["Rh", "4c", 0.1304, 0.25, 0.371], ["Ge", "4c", 0.3113, 0.25, 0.5007], ["Ge", "4c", 0.4912, 0.25, 0.8109]], "relaxed_in": "r²SCAN", "starting_structure": "a calculated one from the Alexandria database"}, "values": {"band_gap_eV": 0.0}, "ground_state": {"method": "r²SCAN", "program": "dft", "energy_above_hull_meV_per_atom": 11, "band_gap_eV": 0.0, "magnetic_order": "ferromagnetic", "kind_of_order_is_decided_in_this_method": false}, "notes_on_the_results": {"notes": ["Neither spin has a gap at the Fermi level in HSE06.", "The remaining notes are on the crystal's structure and ground state.", "The magnetic order is undecided, since a rougher run with opposed spins, which are slight within the atomic spheres, ended near or below parallel spins and wasn't followed up. DFT often gives a metal weak moments that the real one lacks, so this one's may not be real."]}, "run_times": {"this_property": ["HSE06 single point with band energies (24 atoms, 32 k-points, bands at 4 k-points, spin-polarised): 24 min on 32 vCPUs (AMD EPYC)."]}}